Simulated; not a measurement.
{"material": "amorphous Ge₃₉Se₅₀S₁₁", "family": "selector and phase-change alloys", "design": {"base": "Se", "second": "S", "second_percent": 11, "third": "Ge", "third_percent": 39, "fourth": null, "fourth_percent": 0}, "nominal_atomic_percent": {"Ge": 39.0, "S": 11.0, "Se": 50.0}, "method": "One cell of this glass, which learned potentials quenched from the melt and DFT then relaxed. One cell's values scatter about the glass's. The melts were cooled under a load, which was chosen to bring six trial glasses near their measured densities. So fast a quench leaves more disorder than a real glass has, and the composition may really crystallise or unmix. VASP then calculated the cells in r²SCAN+rVV10 at one k-point, without spin. A cell counts as relaxed if no force is over 0.15 eV/Å. A learned potential proposes how the ions follow a strain or a field, and directions in which it slides are pinned. That can leave one cell's modulus a fifth too high. The moduli are Voigt's averages, an upper bound. Neighbours are counted within 0.4 Å of the sum of their covalent radii but not across four-membered rings, and their means are over the atoms. The mean bond length averages each kind of bond's median. The formation energy is from the elements' crystals and molecules, whose runs had their own cutoff and k-meshes, with no correction. The electrons' responses are plain r²SCAN's. The spectrum is of independent electrons on a finer mesh, with the empty bands raised by HSE06's shift. Tauc's line is fitted where α is 100,000 to 400,000 per cm. The index is at 1550 nm, from that spectrum alone. The index leaves out the defects' absorption, below the Tauc gap or under 0.25 eV in r²SCAN. A nearly gapless cell's index can be a fifth from the others'.", "check_against_measurements": {"summary": "Against measurements on chalcogenide films and glasses, this method's mean error, and its root-mean-square error in a change, were: density 3% low and 4% (32 cases, and 1 with no value); Young's modulus 14% low and 20% (32 cases); index 7% high and 11% (18 cases); dielectric constant κ 4% high and 24% (8 cases, and 2 with no value); Tauc gap 22% low and 29% (27 cases). Over amorphous materials of all sorts, they were 1% high and 2% for 50 bond lengths, and 1% high and 13% for 53 coordination numbers. Between like materials the Tauc gap did no better than predicting no change. There were too few cases to judge dielectric constant κ. No formation energy or thermal conductivity was compared.", "properties": {"density": {"bar": "met", "least_change_taken_as_resolved": "10%"}, "Young's modulus": {"bar": "missed, with an error in a change of 20%, against a bar of 13% and 44% for predicting no change", "least_change_taken_as_resolved": "22%"}, "refractive index": {"bar": "missed, with an error in a change of 11%, against a bar of 3.5% and 22% for predicting no change", "least_change_taken_as_resolved": "13%"}, "mean bond length": {"bar": "missed, with an error in a change of 2.7% among films, against a bar of 2% and 22% for predicting no change", "least_change_taken_as_resolved": "4%"}, "mean coordination number": {"bar": "missed, with an error in a change of 13% (15% among films), against a bar of 10% and 69% for predicting no change", "least_change_taken_as_resolved": "17%"}}, "failed": {"Tauc gap, between like materials": "an error in a change of 29%, against a bar of 9% and 24% for predicting no change"}}, "atoms_in_the_cell": {"Ge": 39, "S": 11, "Se": 50}, "density_g_per_cm3": 4.171, "youngs_modulus_gpa": 21.622, "mean_coordination": 2.72, "mean_bond_length_angstrom": 2.373, "formation_energy_ev_per_atom": -0.195, "static_dielectric_constant": 11.336, "refractive_index": 2.657, "tauc_gap_ev": 1.535, "bulk_modulus_gpa": 16.782, "shear_modulus_gpa": 8.411, "electronic_dielectric_constant": 6.861, "hse06_gap_between_levels_at_gamma_ev": 1.355, "failures": [], "structure_from_the_learned_potential": {"cubic_cell_side_angstrom": 14.079, "positions_angstrom": {"Ge": [[3.427, 5.39, 0.446], [8.507, 1.796, 7.814], [3.921, 13.487, 6.414], [9.434, 3.8, 0.183], [11.394, 9.103, 5.576], [0.287, 4.622, 13.191], [9.211, 9.426, 7.987], [11.478, 4.252, 10.973], [4.446, 7.212, 8.338], [1.035, 7.114, 7.016], [12.946, 11.374, 2.758], [12.598, 11.992, 10.13], [1.062, 11.036, 12.461], [1.914, 9.507, 9.883], [3.877, 10.724, 4.365], [6.567, 9.107, 0.245], [13.254, 1.205, 2.319], [12.078, 1.166, 9.101], [0.671, 0.092, 4.883], [9.043, 9.213, 11.802], [6.616, 1.688, 13.623], [13.545, 4.332, 8.142], [11.492, 12.825, 6.168], [6.345, 3.148, 5.072], [3.29, 2.768, 12.829], [13.756, 5.154, 2.582], [4.099, 8.228, 2.729], [5.973, 4.582, 8.329], [5.295, 13.755, 4.428], [13.238, 2.645, 0.215], [7.086, 12.608, 7.306], [7.39, 12.212, 12.662], [13.493, 3.754, 5.668], [11.868, 13.528, 13.542], [10.055, 5.267, 7.206], [9.247, 6.841, 0.27], [3.981, 13.244, 12.926], [13.073, 7.223, 5.37], [6.415, 5.227, 1.992]], "S": [[7.936, 2.493, 1.219], [1.979, 4.251, 11.733], [12.785, 5.746, 12.108], [1.092, 4.559, 4.516], [1.369, 5.382, 8.436], [9.069, 11.385, 11.395], [4.154, 12.471, 3.005], [7.613, 7.632, 1.668], [8.034, 1.804, 5.668], [3.332, 11.327, 6.434], [2.802, 3.108, 0.877]], "Se": [[1.59, 11.883, 10.267], [12.732, 1.556, 4.881], [2.152, 9.375, 3.481], [4.374, 5.366, 9.876], [6.871, 8.367, 12.102], [8.037, 0.399, 12.233], [11.076, 2.435, 13.228], [10.761, 2.56, 7.623], [5.146, 0.203, 0.64], [6.668, 6.751, 7.586], [8.529, 5.318, 12.666], [2.1, 0.926, 6.576], [10.388, 5.353, 1.701], [13.626, 2.754, 9.998], [1.358, 0.29, 2.655], [5.298, 11.748, 11.638], [4.245, 9.256, 9.523], [10.795, 10.458, 3.74], [14.05, 0.634, 13.373], [5.275, 13.778, 8.31], [0.356, 9.092, 8.176], [4.685, 3.475, 6.695], [11.191, 13.973, 10.856], [11.621, 13.512, 2.258], [7.437, 5.048, 4.226], [13.75, 11.982, 5.161], [11.555, 5.195, 5.122], [5.257, 1.833, 3.412], [9.839, 8.112, 9.871], [5.564, 3.521, 12.538], [2.348, 12.024, 0.093], [7.25, 12.478, 4.935], [3.024, 0.803, 11.507], [11.315, 10.629, 7.574], [13.229, 13.579, 7.934], [5.736, 9.242, 4.111], [8.899, 13.611, 8.445], [7.047, 10.366, 8.168], [4.014, 5.839, 2.921], [7.516, 11.231, 0.767], [9.352, 7.905, 6.117], [4.252, 8.84, 0.434], [12.812, 11.245, 12.862], [3.276, 7.315, 6.265], [1.361, 8.712, 12.046], [1.045, 6.248, 0.683], [10.529, 8.643, 13.57], [7.447, 3.102, 9.487], [13.432, 7.552, 3.097], [11.913, 5.991, 8.674]]}}, "structure_relaxed_by_dft": {"cubic_cell_side_angstrom": 14.161, "positions_angstrom": {"Ge": [[3.324, 5.374, 0.45], [8.629, 1.716, 7.929], [4.073, 13.481, 6.53], [9.369, 3.803, 13.87], [11.707, 9.231, 5.746], [0.094, 4.647, 13.264], [9.275, 9.384, 7.971], [11.612, 4.612, 10.761], [4.506, 7.218, 8.557], [1.214, 7.448, 6.871], [13.34, 11.568, 2.77], [12.865, 11.946, 9.91], [0.9, 11.21, 12.814], [1.793, 9.574, 10.165], [4.053, 10.711, 4.408], [6.564, 9.118, 0.193], [13.618, 1.405, 2.507], [12.313, 1.124, 9.302], [0.792, 0.103, 5.173], [9.012, 9.262, 11.758], [6.594, 1.62, 13.587], [13.613, 4.604, 7.92], [11.451, 12.815, 5.033], [6.606, 3.107, 5.058], [3.183, 2.749, 12.977], [13.527, 5.401, 2.569], [4.161, 8.22, 2.704], [6.044, 4.538, 8.384], [5.464, 13.764, 4.544], [12.687, 3.003, 0.332], [7.266, 12.558, 7.485], [7.323, 12.213, 12.668], [13.315, 3.853, 5.586], [11.917, 13.764, 13.828], [10.019, 5.395, 6.951], [9.212, 6.834, 0.08], [3.9, 13.318, 13.077], [13.231, 7.113, 5.426], [6.403, 5.261, 1.898]], "S": [[7.991, 2.528, 0.966], [1.948, 4.294, 11.916], [13.034, 5.993, 11.938], [0.814, 4.688, 4.387], [1.395, 5.577, 8.208], [9.004, 11.438, 11.37], [4.426, 12.455, 3.062], [7.638, 7.622, 1.593], [8.368, 1.904, 5.735], [3.54, 11.292, 6.494], [2.849, 3.07, 0.971]], "Se": [[1.511, 11.995, 10.599], [12.992, 1.464, 5.447], [2.266, 9.398, 3.55], [4.306, 5.183, 9.831], [6.822, 8.446, 12.101], [8.069, 0.277, 12.293], [10.972, 2.587, 12.637], [10.807, 2.59, 8.172], [5.178, 0.175, 0.639], [6.805, 6.763, 7.942], [8.273, 5.468, 12.548], [2.237, 0.726, 6.952], [10.451, 5.238, 1.301], [13.718, 3.035, 9.849], [1.597, 0.239, 3.019], [5.169, 11.812, 11.726], [4.127, 9.062, 10.033], [11.113, 10.63, 3.758], [14.01, 0.935, 14.027], [5.453, 13.764, 8.408], [0.394, 9.23, 8.342], [4.882, 3.5, 6.597], [11.724, 13.87, 11.117], [11.893, 13.652, 2.572], [7.573, 5.019, 4.075], [13.948, 12.053, 5.324], [11.164, 4.574, 4.875], [5.541, 1.711, 3.441], [9.914, 8.124, 9.908], [5.469, 3.388, 12.48], [2.322, 12.172, 0.285], [7.44, 12.526, 5.107], [2.797, 0.76, 11.721], [11.001, 10.909, 7.493], [13.253, 13.559, 8.065], [5.869, 9.187, 4.042], [9.073, 13.63, 8.56], [7.089, 10.282, 8.225], [4.031, 5.861, 2.938], [7.522, 11.24, 0.696], [9.535, 7.976, 6.017], [4.248, 8.835, 0.399], [12.827, 11.435, 13.511], [3.575, 7.593, 6.442], [1.104, 8.886, 12.345], [0.975, 6.261, 0.74], [10.472, 8.696, 13.558], [7.376, 2.945, 9.533], [13.323, 7.827, 3.151], [11.932, 6.197, 8.371]]}}, "run_times": ["melt and quench on a learned NEP in LAMMPS, and an anneal on PET-MAD-S 1.6, 6 runs (100 atoms): 1,357 to 1,400 s each on 4 vCPUs (AMD EPYC).", "r²SCAN+rVV10 relaxation in VASP, 6 runs (100 atoms): 494 to 1,598 s each on 16 vCPUs (AMD EPYC, Intel Xeon).", "r²SCAN response to a field in VASP, 4 runs (100 atoms): 1,577 to 2,764 s each on 16 vCPUs (AMD EPYC).", "r²SCAN+rVV10 force constants in VASP, 4 runs (100 atoms): 594 to 845 s each on 16 vCPUs (AMD EPYC).", "r²SCAN+rVV10 elastic constants in VASP, 6 runs (100 atoms): 727 to 1,247 s each on 16 vCPUs (AMD EPYC).", "HSE06 levels in VASP, 4 runs (100 atoms): 141 to 250 s each on 16 vCPUs (AMD EPYC, Intel Xeon).", "r²SCAN optical spectrum in VASP, 4 runs (100 atoms): 440 to 708 s each on 16 vCPUs (AMD EPYC)."]}